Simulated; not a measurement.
{"property": "binding of a point defect to a dislocation", "host": "GaN", "host_structure": "wurtzite", "dislocation": "threading edge (a-type) dislocation", "burgers_vector": "1/3⟨11-20⟩, 3.18 Å long", "line": "[0001]", "glide_plane": "{1-100}", "form": "5/7 ring (rings as seen along the line)", "defect": "Cr in place of Ga", "series": ["Substitutes for Ga, and its vacancy, at the threading edge (a-type) dislocation (5/7 ring) in GaN, by defect", "Cr in place of Ga at the dislocations of GaN, by dislocation"], "definition": "The defect's energy in the perfect crystal less that at its best place found at the core, each over the same cell without it, so that a positive value means attraction. The defect is defined by the atoms added and removed, and may take any shape. The main value has the Fermi level 51% of the way up each method's own gap, which is about as near to the middle as the clean cores stay neutral in HSE06, and on each side the charge that HSE06 makes stable there, among those found. The cores' own bands keep their filling.", "cell": "A periodic cell of 680 atoms, 10.4 Å long along the line, has two straight dislocations of opposite sign. Each lies 17 Å from the nearest other, and the cell was strained to cancel its mean stress, except along the line. One dislocation takes the defect.", "method": "Plane-wave PAW DFT in our DFT code, at 0 K, with no vibrations or spin–orbit coupling. Every run has a cutoff of 330 eV (the middle of its fade, and below the program's default for many elements) and Gaussian smearing of 0.01 eV. r²SCAN relaxed the structures, at its own lattice. The values in HSE06 and a dielectric-dependent r²SCAN hybrid (18.4% exact exchange, which is 1/ε∞ in r²SCAN) are single points on those. Each supercell's energy follows our DFT code's search for lower electronic states, magnetic ones included. The reference is a perfect supercell of 672 atoms with the same length along the line. Forces are under 0.02 eV/Å, at the k-point (¼, ¼, ¼). Charged cells have Kumagai and Oba's correction, with r²SCAN's static permittivity (a mean of 9.9), and the two cells are aligned by the potential at the atoms farthest from the cores. A charge counts only where our own test finds its carriers bound to the defect, and not spread through the cell or along a core. A carrier that only a hybrid's own relaxation would trap is missed.", "search": "At the core the learned potential PET-OMat made 62 relaxations, from unlike sites and from random leaps. At each charge of the main search another learned potential relaxed 42 starts. DFT relaxed 13 structures: the lowest of those and some sites picked for their strain or bonding, and at other charges its own lowest. The perfect crystal was searched likewise, with 3 in DFT.", "known_errors": "This kind of calculation missed its small check against measurements. In Si, r²SCAN binds neutral O 44% and neutral B 90% more strongly than measured, and neutral Au 53% more weakly, though measurements average over sites. A weaker check of sites, mostly against images of nitride alloys, passed with 9 of 10: in eight cases in GaN, AlN and diamond (four from one experiment) r²SCAN puts the solute on the observed side of the core, as its size alone would, and in GaN it picks the dislocation that gathers more Al, but not the one that gathers more Mg. Binding energies in other hosts, and the charge levels, are unchecked. In 15 repeats, a cell with 1.8 times the atoms changed r²SCAN's binding by 0.025 eV (3%) on average, and by up to 0.08 eV (20%) for a charged dopant in GaAs. In 5, a longer line changed it by 0.016 eV (1%) on average. In 29 random cases, two searches from different seeds, one twice as wide and neither with exchanges of atoms, gave main values within 0.05 eV in 25. For a vacancy and an interstitial in SiC they differed by 0.6 and 0.7 eV (19 and 66%). In 6 cases the energy at some charge differed by over 0.1 eV, so the other charges and the levels are less sure. On 67 bindings in 14 semiconductors, r²SCAN in VASP differed by 0.024 eV (2%) on average, and at most by 0.18 eV (43%), for Cu in InP. That leaves out five in which VASP ended in another spin state, and those in which it gave no value. In 58 tests of r²SCAN, PBEsol and RPBE on small cells, these settings gave forces within 0.5% of those at 600 eV with the default cores.", "charge": {"at_the_core": 0, "in_the_perfect_crystal": 1}, "binding_energy_eV": {"r²SCAN": 0.88, "HSE06": 0.52, "dielectric-dependent r²SCAN hybrid": 0.69}, "agreement": "All find attraction. They span 0.36 eV, or 52% of their mean size.", "by_charge": {"+1": {"r²SCAN at the core": "3 N at 1.67–1.82 Å, 2.0 μB", "r²SCAN in the perfect crystal": "4 N at 1.88–1.89 Å, 2.0 μB", "binding_eV": {"r²SCAN": 0.8, "HSE06": 0.46}}, "0": {"r²SCAN at the core": "3 N at 1.68–1.84 Å, 1.0 μB", "r²SCAN in the perfect crystal": "4 N at 1.96–1.99 Å, 3.0 μB", "binding_eV": {"r²SCAN": 1.49, "HSE06": 0.9}}, "−1": {"r²SCAN at the core": "4 N at 1.70–1.90 Å, 2.0 μB", "r²SCAN in the perfect crystal": "4 N at 2.01–2.08 Å, 4.0 μB, and metastable, as freeing carriers to a band gains 0.34 eV"}}, "charge_levels": {"about": "Transitions between the charges that count, in eV above the perfect crystal's valence edge, so with no shallow, hydrogen-like ones. HSE06 has only the charges that r²SCAN makes stable in or near its gap, at the core or in the crystal. The core's are given only within the window in which the clean core stays neutral, as judged by the clean array's bands and by opening a bond to trap two carriers, with like trials of one.", "r²SCAN": {"crystal's_gap": 2.37, "in_the_perfect_crystal": {"+1/0": 1.82}, "window": [1.14, 1.99], "at_the_core": "none found", "binding_eV_with_the_Fermi_level_at_the_window's_ends": [0.81, 1.49]}, "HSE06": {"crystal's_gap": 3.21, "in_the_perfect_crystal": {"+1/0": 2.01, "0/−1": 3.01}, "window": [1.6, 2.8], "at_the_core": {"0/−1": 2.43}, "binding_eV_with_the_Fermi_level_at_the_window's_ends": [0.49, 1.27]}}, "by_place": {"about": "r²SCAN's binding at each unlike place that it relaxed, with the charge 0 there and in the perfect crystal.", "columns": ["x from the core's middle (Å)", "y", "the clean site's volume (% over the crystal's)", "nearest atoms", "binding (eV)"], "rows": [[1.4, -0.2, 13.2, "3 N at 1.68–1.84 Å, with 1 μB, for 3 in the crystal", 1.49], [0.1, 3.7, 14.3, "4 N at 1.99–2.10 Å", 0.73], [1.5, -1.7, -6.4, "4 N at 1.91–1.94 Å", 0.48], [-1.3, -0.1, 12.8, "3 N + 1 Ga at 1.89–2.35 Å", 0.43], [1.4, 0.0, 13.2, "3 N + 1 Ga at 1.90–2.35 Å", 0.43], [-13.5, 0.7, 0.1, "4 N at 1.95–1.98 Å", 0.04, "between the dislocations"], [0.1, -4.7, -6.9, "4 N at 1.90–1.96 Å", -0.04]]}, "structures_in_r²SCAN": {"about": "Of the main states. Atoms are given in Å from the guest, with z along the line, and at the core y normal to {1-100}. The crystal's nearest neighbours are 1.95 Å apart. A Löwdin charge depends on its basis, and suits only a comparison of the two places.", "clean_core": {"period_ang": 5.18, "in_5.18_ang_of_line": {"rings_of_3_4_5_or_7_atoms": {"4": 1, "5": 2, "7": 2}, "atoms_without_their_four_usual_neighbours": {"Ga bonded to 1 Ga and 3 N": 2, "N bonded to 3 Ga and 1 N": 2}}, "shortest_and_longest_bonds_ang": {"Ga–N": [1.87, 2.1], "Ga–Ga": [2.23, 2.23], "N–N": [1.57, 1.57]}, "least_and_greatest_bond_angle_deg": [81, 135]}, "at_the_core": {"ang_from_the_core's_middle": 1.5, "side": "level with its middle", "clean_site's_Voronoi_volume_percent_over_the_crystal's": 13.2, "clean_site's_neighbours": {"Ga": 1, "N": 3}, "electron's_potential_energy_at_the_clean_site_over_the_far_atoms'_eV": 0.51, "nearest_atoms": "3 N at 1.68–1.84 Å", "ang_off_its_site": 0.35, "host_atoms_that_moved_over_0.3_bonds": 1, "Lowdin_charge_e": 1.05, "moment_added_to_the_cell_muB": 1.0, "guest's_Hirshfeld_moment_muB": 1.37, "atoms": ["Cr 0.00 0.00 0.00", "N -0.01 0.01 1.68", "N 0.98 1.36 -0.72", "N 0.06 -1.68 -0.75", "Ga -2.43 0.10 0.05", "Ga 2.70 0.51 -0.03", "Ga 1.62 -2.53 -0.04", "Ga 1.02 1.38 2.53", "Ga -1.41 -2.72 -0.05", "Ga 0.03 -1.73 2.54", "Ga 0.76 1.34 -2.66", "Ga -0.01 -1.67 -2.68", "Ga 0.45 3.15 -0.03", "N -2.62 0.04 1.91", "N 2.95 -1.31 -0.69", "N -2.81 -1.66 -0.73", "N -0.61 0.08 -3.30", "N 2.71 0.53 1.92"]}, "in_the_perfect_crystal": {"nearest_atoms": "4 N at 1.88–1.89 Å", "ang_off_its_site": 0.02, "host_atoms_that_moved_over_0.3_bonds": 0, "Lowdin_charge_e": 1.35, "moment_added_to_the_cell_muB": 2.0, "guest's_Hirshfeld_moment_muB": 1.85, "charge_correction_eV": 0.06, "atoms": ["Cr 0.00 0.00 0.00", "N -1.54 -0.89 -0.60", "N 0.00 1.78 -0.60", "N 1.54 -0.89 -0.60", "N 0.00 0.00 1.89", "Ga 0.00 1.84 -2.59", "Ga -1.59 -0.92 -2.59", "Ga 1.59 -0.92 -2.59", "Ga -1.61 -0.93 2.60", "Ga 1.61 -0.93 2.60", "Ga 0.00 1.86 2.60", "Ga -1.62 2.76 0.03", "Ga 1.62 2.76 0.03", "Ga -3.20 0.02 0.03", "Ga 3.20 0.02 0.03", "Ga 1.59 -2.78 0.03", "Ga -1.59 -2.78 0.03", "N 0.00 0.00 -3.22"]}}, "run_times": ["r²SCAN relaxation of the host alone in the dipole's cell, with a search for lower electronic states, in our DFT code (680 atoms): 716 s on 32 vCPUs (AMD EPYC).", "a search of a defect's sites and shapes, with the learned potential PET-OMat, 2 runs (672 to 680 atoms): 125 to 143 s each on 16 vCPUs (AMD EPYC).", "r²SCAN relaxation of the defect in the dipole's cell, with a search for lower electronic states, in our DFT code, 13 runs (680 atoms): 69 to 273 s each on one H100.", "relaxations with a learned potential, and not DFT, 6 runs (672 to 680 atoms): 6 to 10 s each on one shared H100.", "r²SCAN relaxation of the host after the guest has left, in the dipole's cell, with a search for lower electronic states, in our DFT code, 2 runs (680 atoms): 67 to 71 s each on one H100.", "HSE06 single point of the defect in the dipole's cell, with a search for lower electronic states, in our DFT code, 3 runs (680 atoms): 154 to 228 s each on one H100.", "HSE06 single point of the host alone in the dipole's cell, with a search for lower electronic states, in our DFT code (680 atoms): 82 s on one H200.", "r²SCAN relaxation of carriers that the clean core traps, in the dipole's cell, with a search for lower electronic states, in our DFT code, 8 runs (680 atoms): 849 to 7,930 s each on 32 vCPUs (AMD EPYC, Intel Xeon).", "HSE06 single point of carriers that the clean core traps, in the dipole's cell, with a search for lower electronic states, in our DFT code (680 atoms): 81 s on one H200.", "HSE06 single point of carriers that the clean core traps, in the dipole's cell, with a search for lower electronic states, in our DFT code, which lacked memory, which ended unfinished, 2 runs: 1,115 to 1,373 s each on 60 vCPUs (Intel Xeon).", "HSE06 single point of carriers that the clean core traps, in the dipole's cell, with a search for lower electronic states, in our DFT code (680 atoms): 106 s on one H100.", "HSE06 single point of carriers that the clean core traps, in the dipole's cell, with a search for lower electronic states, in our DFT code (680 atoms): 3,462 s on 32 vCPUs (Intel Xeon).", "dielectric-dependent r²SCAN hybrid single point of the defect in the dipole's cell, with a search for lower electronic states, in our DFT code (680 atoms): 225 s on one H100.", "dielectric-dependent r²SCAN hybrid single point of the host alone in the dipole's cell, with a search for lower electronic states, in our DFT code (680 atoms): 101 s on one H200.", "r²SCAN relaxation of the host alone in the perfect supercell, with a search for lower electronic states, in our DFT code (672 atoms): 531 s on 32 vCPUs (AMD EPYC).", "r²SCAN relaxation of the defect in the perfect supercell, with a search for lower electronic states, in our DFT code, 3 runs (672 atoms): 69 to 133 s each on one H100.", "HSE06 single point of the defect in the perfect supercell, with a search for lower electronic states, in our DFT code, 3 runs (672 atoms): 97 to 475 s each on one H100.", "HSE06 single point of the host alone in the perfect supercell, with a search for lower electronic states, in our DFT code (672 atoms): 81 s on one H100.", "dielectric-dependent r²SCAN hybrid single point of the defect in the perfect supercell, with a search for lower electronic states, in our DFT code (672 atoms): 121 s on one H100.", "dielectric-dependent r²SCAN hybrid single point of the host alone in the perfect supercell, with a search for lower electronic states, in our DFT code (672 atoms): 99 s on one H200."]}